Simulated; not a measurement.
{"formula": "Ba2TiS4", "space_group": "Pnma", "property": "point defect", "of": {"defect": "P on S's site", "site": ["S", "4c", 0.1927, 0.25, 0.4009]}, "method": {"name": "HSE06 supercell at one k-point, with the atoms held where r²SCAN+rVV10 left them after a search in PBEsol, and corrected for its size", "program": "VASP 6.6.1, with our DFT code for the band gap and the permittivities, and pydefect 0.10.1 for the correction"}, "notes": ["Charges from +3 to −1 were calculated, in a supercell of 56 atoms whose images lie 11.4 Å apart. There, at one mean-value k-point, away from Γ, VASP relaxed 20 defect structures with PBEsol, and then, with r²SCAN+rVV10, the best at each charge that the defect held. A relaxation stops, often at its first step in the second functional, once it is predicted to gain under 4 meV more in the first or 8 meV in the second, and that gain is counted. One that runs out of steps may have up to 50 meV left. The size correction (after Kumagai and Oba) uses a static permittivity of 12 to 20 by axis. Of three sites it is on the one that is lowest at a charge of −1, by 0.01 and 0.02 eV in PBEsol. Its other charges were started only there, and on another site its levels may differ.", "Only the nearest neighbours are listed, so longer bonds may be left out.", "The remaining notes are on the crystal's structure and ground state.", "The gap in r²SCAN+rVV10 is typically 20 to 30% too narrow, by our tests."], "caution": "Some of these results are doubtful; see the notes after them.", "structure": {"cell": {"a": 9.083, "b": 6.815, "c": 12.329}, "sites": [["Ba", "4c", 0.0246, 0.25, 0.1734], ["Ba", "4c", 0.367, 0.25, 0.9168], ["Ti", "4c", 0.2721, 0.25, 0.5737], ["S", "4c", 0.0187, 0.25, 0.9067], ["S", "4c", 0.1927, 0.25, 0.4009], ["S", "8d", 0.1672, 0.5096, 0.6503]], "relaxed_in": "r²SCAN+rVV10", "starting_structure": "a measured one from the Crystallography Open Database"}, "values": {"host_band_gap_eV": 2.96, "stable_charges": [3, 2, 1, -1], "transition_levels": [{"charges": "+3/+2", "above_valence_band_eV": 0.88, "below_conduction_band_eV": 2.07}, {"charges": "+2/+1", "above_valence_band_eV": 1.0, "below_conduction_band_eV": 1.96}, {"charges": "+1/-1", "above_valence_band_eV": 1.47, "below_conduction_band_eV": 1.48}]}, "ground_state": {"method": "r²SCAN+rVV10", "program": "our DFT code", "energy_above_hull_meV_per_atom": 0, "magnetic_order": "none"}, "notes_on_the_results": {"notes": ["VASP then ran HSE06 on five of the defect's structures and on the perfect cell, with the atoms held. Those are the states that were stable in r²SCAN or might become so, and the hybrid hasn't tested any other charge. The valence-band top is the perfect cell's highest level, moved by r²SCAN's step from its k-point to the true top, and the gap of 3.0 eV is HSE06's by our DFT code.", "As the Fermi level rises through the gap, the defect's charge goes from +3 to +2, then +1, then −1. (+3/+2) lies 0.88 eV above the valence-band top and 2.07 eV below the conduction-band bottom. (+2/+1) lies 1.00 eV above the valence-band top and 1.96 eV below the conduction-band bottom. (+1/−1) lies 1.47 eV above the valence-band top and 1.48 eV below the conduction-band bottom. It takes more than one electron at once (negative U), and there the charge 0 lies 0.35 eV higher.", "Counting from the valence-band top, the study from r²SCAN+rVV10's energies, in the same gap, has (+3/+2) at 0.74 eV; (+2/+1) at 1.02 eV; (+1/−1) at 1.35 eV.", "At a charge of −1, it has 1 Ti at 2.26 Å and 2 Ba at 3.19 Å, where S had 1 Ti at 2.25 Å and 2 Ba at 3.15 to 3.19 Å. At a charge of +1, it has 1 S at 2.17 Å, 1 Ti at 2.37 Å and 2 Ba at 3.32 to 3.35 Å, where S had 1 Ti at 2.25 Å and 2 Ba at 3.15 to 3.19 Å, and lies 0.3 Å off the site, and 2 S atoms have moved 1.1 to 1.2 Å towards the defect's site. At a charge of +2, with one unpaired electron and 71% of the atoms' spin on one P and one S, it has 1 S at 2.07 Å, 1 Ti at 2.44 Å and 1 Ba at 3.27 Å, where S had 1 Ti at 2.25 Å and 2 Ba at 3.15 to 3.19 Å (of which 1 Ba is now 3.36 Å away), and 2 S atoms have moved 1.1 to 1.4 Å towards the defect's site. At a charge of +3, it has 2 S at 2.09 to 2.22 Å and 1 Ba at 3.12 Å, where S had 1 Ti at 2.25 Å and 2 Ba at 3.15 to 3.19 Å (of which 1 Ba is now 3.97 Å away and 1 Ti is now 2.60 Å away), and lies 0.8 Å off the site, and one S atom has moved 1.8 Å towards the defect's site.", "At a charge of +3, +2 and +1 at least one starting structure didn't settle, or rearranged the whole cell, and is left out.", "The charge +2 is stable by only 0.06 eV, which is within this method's error, so it may not be stable at all. HSE06 often makes so wide a gap too narrow, by a few tenths of an eV or, in the widest, by over 2 eV, so levels may lie further from one edge or both than is given, and one just inside the true gap may be missed.", "The remaining notes are on the crystal's structure and ground state.", "Learned potentials relaxed some other structures of this formula and put them higher, and DFT didn't calculate them, so one may still be lower."], "on_the_method": {"known_error": "Only two deep acceptors' levels were checked, which were 0.06 and 0.13 eV deeper than measured."}}, "run_times": {"this_property": ["Our DFT code, r²SCAN single point (28 atoms, 18 k-points): 20 s on 4 vCPUs (AMD EPYC).", "Our DFT code, r²SCAN single point (28 atoms, 48 k-points): 13 s on 16 vCPUs (AMD EPYC).", "Our DFT code, r²SCAN single point with band energies, 2 runs (28 atoms, 18 k-points): 13 s (bands at 19 k-points) and 23 s (bands at 44 k-points) on 16 vCPUs (AMD EPYC).", "Our DFT code, HSE06 single point with band energies (28 atoms, 18 k-points, bands at 1 k-point): 3.7 min on 32 vCPUs (AMD EPYC).", "Our DFT code, r²SCAN single point with band energies (28 atoms, 32 k-points, bands at 4 k-points): 14 s on 16 vCPUs (AMD EPYC).", "Our DFT code, r²SCAN DFPT Γ-point phonons, permittivity and Born charges with their ground state (28 atoms, 24 k-points, further k-points of its own for the field's response): 1.8 min on 16 vCPUs (AMD EPYC).", "pydefect, finite-size charge corrections, 25 runs: 2 to 3 s each on 4 vCPUs, summing to 53 s.", "Its runs, timed or not, include those on the perfect crystal, and the semilocal search for the defect's structures."]}}